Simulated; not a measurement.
{"formula": "CsNiFeF6", "space_group": "Imma", "property": "effective masses", "method": {"name": "r²SCAN+U without spin–orbit coupling or phonons, as the bare bands' conductivity masses, averaged over each edge's carriers at 300 K", "program": "The DFT code and BoltzTraP2 26.3.1"}, "notes": ["A carrier's mass is the harmonic mean over directions.", "The distance to the next band is the least at one k-point, among the states within 0.1 eV of the edge.", "A density-of-states mass is that of one band with both spins which would hold as many carriers.", "The moments are held in their order, which a real crystal may have lost at 300 K. Another order, even of nearly the same energy, can halve or double a heavy mass.", "Values are capped at 50 mₑ. A heavier mass is only rough, and the interpolation's noise can make it far too light.", "These masses can depend strongly on the U, and with the same U two codes differed by a quarter in one of our tests. Real carriers in such a crystal may hop as small polarons, which are left out.", "Coordinates of k are in the reciprocal axes of the conventional cell.", "The remaining notes are on the crystal's structure and ground state.", "In our tests on five chlorides and bromides, the gap in r²SCAN with a U was up to 1.5 eV too narrow. We have tested no fluoride, whose gap may be several eV too narrow.", "r²SCAN+U can choose the wrong magnetic order, or give one to a crystal that really has none."], "caution": "Some of these results are doubtful; see the notes after them.", "structure": {"cell": {"a": 7.283, "b": 7.394, "c": 10.372}, "sites": [["Cs", "4e", 0, 0.25, 0.6159], ["Ni", "4c", 0.25, 0.25, 0.25], ["Fe", "4a", 0, 0, 0], ["F", "4e", 0, 0.25, 0.3226], ["F", "4e", 0, 0.25, 0.9332], ["F", "16j", 0.1892, 0.0539, 0.1226]], "relaxed_in": "r²SCAN+U (U = 2.4 eV on Ni and 2.5 eV on Fe)", "starting_structure": "a calculated one from the Materials Project"}, "values": {"electron_mass_mₑ": 11, "electron_masses_by_direction_mₑ": {"along b": 4.1, "along c": 48, "along a": "over 50"}, "electron_density_of_states_mass_mₑ": 10, "effective_density_of_conduction_states_at_300_K_per_cm3": 8.2e+20, "conduction_bottom_at": "zone-boundary point k = (0, 0, 1)", "distance_to_the_next_conduction_band_of_its_spin_eV": 0.01, "distance_to_the_conduction_bottom_of_the_other_spin_eV": 2.48, "hole_mass_mₑ": 3.1, "hole_masses_by_direction_mₑ": {"along a": 1.1, "along b": 19, "along c": 48}, "hole_density_of_states_mass_mₑ": 3.4, "effective_density_of_valence_states_at_300_K_per_cm3": 1.6e+20, "valence_top_at": "zone-boundary point k = (0, 0, 1)", "distance_to_the_next_valence_band_of_its_spin_eV": 0.27, "distance_to_the_valence_top_of_the_other_spin_eV": 0.09}, "ground_state": {"method": "r²SCAN+U", "program": "dft", "energy_above_hull_meV_per_atom": 0, "magnetic_order": "ferrimagnetic"}, "notes_on_the_results": {"notes": ["Electrons, whose edge lies at the zone-boundary point k = (0, 0, 1): 4.08 mₑ along b, 47.5 along c and 99 along a, with a harmonic mean of 10.9. Their density-of-states mass, that of one band with both spins which would hold as many carriers as all their valleys do, is 10.2 mₑ. At the edge's own wavevector, the next band of its spin lies 0.02 eV higher. Among the states within 0.1 eV of the edge, that vertical distance falls to about 0.01 eV. The other spin's edge lies about 2.48 eV higher.", "HSE06 puts the valence top at Γ, so the holes' masses may differ from these.", "The remaining notes are on the crystal's structure and ground state.", "A non-collinear magnetic order, of which none was calculated, is likely to be lower."], "on_the_method": {"known_error": "We have no test on magnets or on bands as narrow as its electrons' and holes', whose masses depend strongly on the functional and the U, and whose real carriers often hop as small polarons."}}, "run_times": {"this_property": ["r²SCAN+U single point with band energies, 5 runs (18 atoms, 144 k-points, spin-polarised): from 28 s (bands at 38 k-points) to 95 s (bands at 320 k-points) on 16 vCPUs (Intel Xeon), summing to 5.4 min.", "BoltzTraP2, band interpolation and Boltzmann transport (18 atoms, 11 bands, 493 irreducible k-points): 7 s on 4 vCPUs (AMD EPYC).", "Together these used 86 vCPU-minutes."]}}